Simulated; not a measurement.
{"formula": "Cr2O5", "space_group": "P2_12_12_1", "property": "band gap and magnetic moments under pressure", "method": {"name": "r²SCAN+U (U = 1 eV on Cr), from cells of slightly less and more volume with the shape and atoms relaxed, at 0 K", "program": "dft", "known_error": "In our tests of r²SCAN on nine mostly stiff crystals without moments, the gap's dE/d ln V was on average 1.0 eV from the measured one and its dE/dP 7 meV per GPa, though a soft crystal's error per GPa can be many times that, and those tests say nothing of a magnet's slopes."}, "notes": ["The remaining notes are on the crystal's structure and ground state.", "r²SCAN+U can choose the wrong magnetic order, or give one to a crystal that really has none."], "caution": "Some of these results are doubtful; see the notes after them.", "structure": {"cell": {"a": 4.854, "b": 8.609, "c": 9.212}, "sites": [["Cr", "4a", 0.1023, 0.03, 0.2798], ["Cr", "4a", 0.1166, 0.6573, 0.911], ["O", "4a", 0.038, 0.0089, 0.455], ["O", "4a", 0.0786, 0.3144, 0.5194], ["O", "4a", 0.1809, 0.1037, 0.7268], ["O", "4a", 0.1844, 0.5166, 0.3135], ["O", "4a", 0.2298, 0.2051, 0.259]], "relaxed_in": "r²SCAN+U (U = 1 eV on Cr)", "starting_structure": "a calculated one from the Materials Project"}, "values": {"gap_slope_with_pressure_meV_per_GPa": 1.8, "gap_slope_with_log_volume_eV": -0.08, "least_direct_gap_slope_with_log_volume_eV": -0.55, "log_moment_slope_with_log_volume": -0.01, "hydrostatic_bulk_modulus_GPa": 45.9}, "ground_state": {"method": "r²SCAN+U", "program": "dft", "energy_above_hull_meV_per_atom": 60, "band_gap_eV": 0.52, "magnetic_order": "ferromagnetic", "kind_of_order_is_decided_in_this_method": false}, "notes_on_the_results": {"notes": ["With 2% less and more volume (steps of 0.02 in ln V), and the shape and atoms relaxed, in the same magnetic order, the pressure changes by +0.91 and −0.93 GPa, which is a bulk modulus of 45.9 GPa. Each 1% of volume changes a by 0.25%, b by 0.55% and c by 0.20%.", "The r²SCAN+U gap changes by +1 meV when squeezed and by −2 meV when stretched, so dE/d ln V is −0.08 eV and dE/dP is 1.8 meV per GPa.", "The least direct gap changes by +10 meV when squeezed and by −12 meV when stretched, so its dE/d ln V is −0.55 eV and its dE/dP is 11.9 meV per GPa.", "The integral of the spin density's size, which is 0.42 μB per atom, changes by +0.06% when squeezed and by +0.02% when stretched, so d ln m/d ln V is −0.01. The net moment doesn't change.", "A slope of under 1 eV in the volume is within the method's error, so even its sign is unsure.", "The remaining notes are on the crystal's structure and ground state.", "The magnetic order is undecided, since the lowest states are too close to rank with confidence.", "In our tests on oxides of tetravalent or pentavalent Cr, so narrow a gap in r²SCAN with a U was typically a quarter of HSE06's. So it may be several times too narrow, though the only one that we could set against measurement was too wide."]}, "run_times": {"this_property": ["r²SCAN+U relaxation in a fixed cell, 8 runs (28 atoms, 108 k-points, spin-polarised): from 47 s (1 step) to 3.1 min (6 steps) on 16 vCPUs, summing to 16 min.", "r²SCAN+U single point with band energies, 3 runs (28 atoms, 108 k-points, bands at 50 k-points, spin-polarised): 94 s to 1.9 min each on 16 vCPUs (Intel Xeon), summing to 5.2 min.", "Together these used 5.7 vCPU-hours."]}}